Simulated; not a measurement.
{"formula": "BaTbMn2O6", "space_group": "Cmmm", "property": "electric field gradients and quadrupole couplings", "method": {"name": "r²SCAN+U (U = 1.7 eV on Mn)", "program": "our DFT code", "known_error": "In our tests on 74 crystals, none a known magnet or with a U, 83 quadrupole couplings lay typically 10% from the measured ones, but small ones can be far off, and in four salts with nearly degenerate d orbitals Fe's Mössbauer splittings were mostly 1.6 to 3 times too large."}, "notes": ["The gradients are those of the magnetic state, whose order, uneven filling of the orbitals or slight distortion can give a site a gradient or an asymmetry that the structure's symmetry forbids.", "In our tests on five metals of lanthanides with 4f in the core, each relaxed in both codes, our DFT code's and VASP's gradients at atoms other than the lanthanide and Pt differed by up to a quarter, and small ones and their asymmetries by more.", "The remaining notes are on the crystal's structure and ground state.", "Tb is calculated as trivalent, with its 4f electrons held in the core, so their moment and levels are left out. Its PAW file is pslibrary's, regenerated with an added f projector that was set by agreement with VASP.", "r²SCAN+U can choose the wrong magnetic order, or give one to a crystal that really has none."], "caution": "Some of these results are doubtful; see the notes after them.", "values": {"sites": null}, "structure": {"cell": {"a": 7.707, "b": 7.829, "c": 7.676}, "sites": [["Ba", "4i", 0, 0.2467, 0], ["Tb", "4j", 0, 0.2368, 0.5], ["Mn", "8o", 0.2507, 0, 0.2581], ["O", "4g", 0.2703, 0, 0], ["O", "4h", 0.1947, 0, 0.5], ["O", "4k", 0, 0, 0.2402], ["O", "4l", 0, 0.5, 0.3099], ["O", "8m", 0.25, 0.25, 0.2843]], "relaxed_in": "r²SCAN+U (U = 1.7 eV on Mn)", "starting_structure": "a calculated one from the Materials Project"}, "ground_state": {"method": "r²SCAN+U", "program": "our DFT code", "energy_above_hull_meV_per_atom": 50, "magnetic_order_without_4f_moments": "ferromagnetic"}, "notes_on_the_results": {"notes": ["The gradients are for atoms at rest. Vzz is the tensor's principal value of largest size, in 10²¹ V/m², and η its asymmetry. C_Q is the size of eQVzz/h, for ⁵⁵Mn, which has spin 5/2 and Q = +330 mb (Stone, IAEA, INDC(NDS)-0833, 2021). A site's number counts its element's sites in the structure's order. None is given as a value, since a gradient at Mn didn't settle.", "The gradient at Mn didn't settle, since its Vzz of about −0.36 changes by 0.23 on a coarser mesh of k-points.", "Vzz at other sites: Ba −8.96, Tb +7.79, O1 +10.7, O2 +8.96, O3 +10.3, O4 +8.63, O5 +9.13. Vzz at Tb is unsure, since the 4f electrons are frozen as a round shell, which leaves out their own gradient.", "At another element's site that isn't called unsure, a coarser mesh of k-points may change the gradient by up to a quarter, or by 0.04 × 10²¹ V/m² where it is small.", "The remaining notes are on the crystal's structure and ground state.", "The electrons with a U may settle in several states, and this is the lowest that a search found in this cell.", "The crystal comes out as a metal with its U, which suits insulators: a U favours moments, and an order of charges or orbitals that would open a gap can be missed."]}, "run_times": {"this_property": ["Our DFT code, r²SCAN+U single point with electric field gradients, 2 runs (20 atoms, spin-polarised): 57 s (392 k-points) and 1.8 min (810 k-points) on 16 vCPUs (AMD EPYC)."]}}